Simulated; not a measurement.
{"formula": "Cs2KPaS4", "space_group": "P2/m", "property": "spin–orbit splittings at the band edges", "method": {"name": "r²SCAN with spin–orbit coupling", "program": "dft", "known_error": "In our tests on 11 semiconductors with no atom heavier than tellurium, r²SCAN's split-off energies were typically 5% under the measured ones (in Carrier and Wei, arXiv:cond-mat/0403409), while its gaps are usually too narrow, and its spin splittings have had only one test against measurement (Sakano et al., arXiv:1205.3005)."}, "notes": ["The bands, and so the gap, were made self-consistent with spin–orbit coupling, with no atom moved.", "The crystal has an inversion, which with time reversal keeps every level twofold, so no band's spins are split.", "Coordinates of k are in the reciprocal axes of the conventional cell.", "The remaining notes are on the crystal's structure and ground state.", "Few compounds of Pa have been made, so a missing competing phase is likelier than usual.", "The gap in r²SCAN+rVV10 is typically 20 to 30% too narrow, by our tests.", "With spin–orbit coupling a gap in r²SCAN+rVV10 is usually too narrow, so it needn't be nearer the real one than the gap without."], "structure": {"cell": {"a": 7.636, "b": 4.221, "c": 8.289, "beta": 107.1}, "sites": [["Cs", "1a", 0, 0, 0], ["Cs", "1e", 0.5, 0.5, 0], ["K", "1f", 0, 0.5, 0.5], ["Pa", "1g", 0.5, 0, 0.5], ["S", "2m", 0.2877, 0, 0.6868], ["S", "2n", 0.3057, 0.5, 0.3176]], "relaxed_in": "r²SCAN+rVV10", "starting_structure": "a calculated one from the Alexandria database"}, "values": {"r²SCAN_gap_without_the_coupling_eV": 1.81, "r²SCAN_gap_with_the_coupling_eV": 1.55, "valence_top_at": "zone-boundary point k = (0.5, 0, −0.5)", "conduction_bottom_at": "zone-boundary point k = (0.5, 0.5, 0)", "valence_spin_splitting_meV": 0, "valence_spin_splitting_coefficient_α_eV_Å": 0, "conduction_spin_splitting_meV": 0, "conduction_spin_splitting_coefficient_α_eV_Å": 0}, "ground_state": {"method": "r²SCAN+rVV10", "program": "dft", "energy_above_hull_meV_per_atom": 0, "magnetic_order": "none"}, "notes_on_the_results": {"notes": ["Without the coupling, the conduction edge at the zone-boundary point k = (0.5, 0.5, 0) has three levels within 227 meV. With it, the second pair of levels there lies 424 meV higher than the first, and the third 662 meV higher. The closest fit to one threefold level has a split-off energy of 514 meV. That doesn't count as a value, since they may be unrelated f levels of Pa.", "Without the coupling, the valence edge isn't a threefold level that lies clear of the other bands, so it gets no split-off energy."]}, "run_times": {"this_property": ["r²SCAN single point, 2 runs (8 atoms): 11 s (36 k-points) and 15 s (144 k-points) on 4 vCPUs (Intel Xeon).", "r²SCAN single point with band energies, 3 runs (8 atoms, 36 k-points): from 20 s (bands at 22 k-points) to 22 s (bands at 101 k-points) on 4 vCPUs (Intel Xeon), summing to 63 s.", "r²SCAN+SOC single point with band energies (8 atoms, 36 k-points, with a search for the band edges over many further k-points): 16 s on 16 vCPUs (Intel Xeon).", "Together these used 10 vCPU-minutes."]}}